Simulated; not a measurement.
{"formula": "Nb6RuIn", "space_group": "Pm-3", "property": "Bader charges", "method": {"name": "r²SCAN, with Bader's analysis of the density", "program": "our DFT code", "known_error": "In our tests on over 100 crystals, our DFT code's and VASP's mean charges of an element differed by 0.01 e in the median, and by about 0.3 e at most, in perchlorates, where our DFT code's match a calculation with all the electrons."}, "notes": ["A Bader charge is not an oxidation state: in a salt it's usually smaller, and in an alloy it also counts how the atoms share the space.", "Our own script averages the atoms' charges, and gives any maximum of the density on a bond between two like atoms of a non-metal or metalloid to those atoms.", "Electrons between the atoms, as in an electride, count as an atom's unless the density has a maximum there."], "values": {"mean_charges_e": {"Nb": 0.42, "Ru": -1.66, "In": -0.89}, "mean_basin_volumes_Å3": {"Nb": 16.6, "Ru": 21.7, "In": 20.5}}, "structure": {"cell": {"a": 5.218}, "sites": [["Nb", "6f", 0.241, 0, 0.5], ["Ru", "1a", 0, 0, 0], ["In", "1b", 0.5, 0.5, 0.5]], "relaxed_in": "r²SCAN", "starting_structure": "a calculated one, made by putting other elements into a structure from the Materials Project or the Crystallography Open Database and relaxing it with the learned potential PET-OMat"}, "ground_state": {"method": "r²SCAN", "program": "our DFT code", "energy_above_hull_meV_per_atom": 14, "magnetic_order": "none"}, "run_times": {"this_property": ["Our DFT code, r²SCAN single point with Bader charges (8 atoms, 686 k-points): 23 s on 4 vCPUs (AMD EPYC)."]}}